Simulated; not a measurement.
{"formula": "MnAu5Bi", "space_group": "P4/mmm", "property": "orbital make-up of the electronic states", "method": {"name": "r²SCAN, with Löwdin's projections of the states", "program": "our DFT code", "known_error": "In our tests on 61 crystals, our DFT code and VASP agreed within 0.05 eV on a centre and 1 point on a share nine times in ten, but another choice of orbitals often changes a share by 10 to 60% of itself, and typically moves a centre by 0.1 eV, or by 0.3 for an early metal's d and 0.7 for a metal's p."}, "notes": ["Our DFT code projects the states on free atoms' orbitals, made orthogonal by Löwdin's method, and our own script averages over energy, so counts and shares are approximate.", "A shell's centre is the mean energy of the middle 80% of its filled states, over all its element's atoms, and its marks are the means around their 10% and 90% points. Its count includes its share of the bonds, so a formally empty shell has one too.", "Energies are from the Fermi level, and states are counted down to −12 eV, or −17 for Bi 6s and Bi 6p. A shell may have gaps between its marks, so its centre is a mean and needn't be a level. Weight in a distant band can pull a mark far out, and the centre too.", "Densities of states are of both spins, and are converged to about 5%, except beside narrow peaks and in dips. Those at the Fermi level are averaged over about 0.1 eV, so beside a steep edge they take in its tail.", "These states are calculated without spin–orbit coupling, which would split Au 5d and Bi 6p.", "The remaining notes are on the crystal's structure and ground state.", "r²SCAN can give a metal moments that are too large, or that the real one lacks, and can choose the wrong order."], "caution": "Some of these results are doubtful; see the notes after them.", "values": {"filled_shells": {"Mn 3d": {"electrons_per_atom": 5.4, "centre_eV": -3.74, "lower_mark_eV": -5.9, "upper_mark_eV": -2.3}, "Au 5d": {"electrons_per_atom": 9.7, "centre_eV": -4.66, "lower_mark_eV": -6.5, "upper_mark_eV": -2.8}, "Bi 6s": {"electrons_per_atom": 2.0, "centre_eV": -11.01, "lower_mark_eV": -12.1, "upper_mark_eV": -4.2}, "Bi 6p": {"electrons_per_atom": 3.3, "centre_eV": -3.22, "lower_mark_eV": -6.5, "upper_mark_eV": -0.5}}, "states_at_the_fermi_level_per_eV_per_atom": 0.35, "mean_states_per_eV_per_atom_in_ranges_from_the_fermi_level": {"−1.5 to 0 eV": 0.34, "−0.3 to 0 eV": 0.39, "0 to 0.3 eV": 0.37, "0 to 1.5 eV": 0.45}, "shares_at_the_fermi_level_percent": {"Bi 6p": 26, "Au 5d": 19, "Mn 3d": 10, "Bi 6s": 1, "the rest": 45}, "states_at_the_fermi_level_per_eV_per_atom_of_its_element": {"Mn 3d": 0.23, "Au 5d": 0.093, "Bi 6s": 0.017, "Bi 6p": 0.63}}, "structure": {"cell": {"a": 4.025, "c": 8.711}, "sites": [["Mn", "1a", 0, 0, 0], ["Au", "1c", 0.5, 0.5, 0], ["Au", "4i", 0, 0.5, 0.2378], ["Bi", "1d", 0.5, 0.5, 0.5]], "relaxed_in": "r²SCAN", "starting_structure": "a calculated one from the Alexandria database"}, "ground_state": {"method": "r²SCAN", "program": "our DFT code", "energy_above_hull_meV_per_atom": 77, "magnetic_order": "antiferromagnetic"}, "notes_on_the_results": {"notes": ["Within 1.5 eV of the Fermi level the density of states, per eV and atom and averaged over about 0.1 eV, is highest (0.66) at the upper end of that range. Within 1.5 eV of the Fermi level it is lowest (0.28) at −1.30 eV.", "The rest of the states lies in shells that aren't named, such as most elements' outer s, or in no orbital, as between the atoms. At the Fermi level it is so large that the named shells are a poor description. Most metals' empty p shells aren't projected on, so their neighbours' counts and shares take in part of that weight."]}, "run_times": {"this_property": ["Our DFT code, r²SCAN single point with density of states (14 atoms, 225 k-points, 1,296-point k-mesh for the density of states, spin-polarised): 70 s on 16 vCPUs (AMD EPYC)."]}}